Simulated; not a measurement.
{"formula": "TlIn2Br2Cl", "space_group": "I4/mmm", "property": "refractive index and optical absorption", "method": {"name": "r²SCAN+rVV10 by independent particles, moved to HSE06's gap, without excitons, local fields, phonons or spin–orbit coupling", "program": "dft", "known_error": "In our tests on 54 crystals with direct gaps over 1.2 eV, it missed the refractive index measured below the gap by 3% on average, while Abbe numbers were about a quarter too high, and absorption near the edge was often only half the measured."}, "notes": ["The onsets share the error of HSE06's gap. In our tests on 150 semiconductors to which it gave 1 to 4 eV, HSE06 missed the measured gap by 0.3 eV on average, and was up to about 1 eV too narrow in ionic ones.", "In our tests on five halides of Tl or Pb, HSE06's gap with the coupling was 0.4 to 1.0 eV narrower than the measured one.", "Coordinates of k are in the reciprocal axes of the conventional cell.", "The remaining notes are on the crystal's structure and ground state.", "Without spin–orbit coupling, the gap in r²SCAN+rVV10 of a halide of Tl or Pb is typically about 10% too narrow.", "With spin–orbit coupling a gap in r²SCAN+rVV10 is usually too narrow, so it needn't be nearer the real one than the gap without."], "caution": "Some of these results are doubtful; see the notes after them.", "structure": {"cell": {"a": 4.586, "c": 19.461}, "sites": [["Tl", "2a", 0, 0, 0], ["In", "4e", 0, 0, 0.3377], ["Br", "4e", 0, 0, 0.1701], ["Cl", "2b", 0, 0, 0.5]], "relaxed_in": "r²SCAN+rVV10", "starting_structure": "a calculated one from the Alexandria database"}, "values": {"refractive_index_at_long_wavelengths": 2.37, "electronic_permittivity": 5.63, "refractive_index_at_589_nm": 2.63, "refractive_index_at_589_nm_by_polarisation": {"across c": 2.65, "along c": 2.57}, "birefringence_at_long_wavelengths": 0.041, "birefringence_at_589_nm": 0.079, "abbe_number": null, "onset_of_direct_absorption_at_1_per_μm_eV": 1.71, "onset_above_band_gap_eV": 0.02, "onset_of_direct_absorption_at_10_per_μm_eV": 2.82, "direct_absorption_at_589_nm_per_μm": 4.4, "efficiency_of_an_ideal_solar_cell_0.5_μm_thick_by_direct_absorption_percent": 27.8}, "ground_state": {"method": "r²SCAN+rVV10", "program": "dft", "energy_above_hull_meV_per_atom": 75, "magnetic_order": "none"}, "notes_on_the_results": {"notes": ["Every transition is moved up by 0.42 eV, which makes the least direct gap 1.70 eV, as in HSE06. That is also its band gap.", "The transition across r²SCAN+rVV10's least direct gap, at the zone-boundary point k = (0.5, 0, 0.5), is allowed: its Kane energy 2|p|²/m is 1.26 eV, as a mean over polarisations (1.3 across c and 1.1 along c).", "The polarisations' onsets lie close together: their spread, from where one reaches 1 per μm to where all do, is 0.01 eV.", "Up to 9 eV, the mean ε₂, smoothed by 0.1 eV, has a peak of 8.0 at 5.5 eV.", "Light of 589 nm lies above the direct gap, so the index there is the real part of a complex one, which we haven't tested and which can change fast with the wavelength. The mean index rises by 0.0334 from 656 to 486 nm, for an Abbe number of 48.6, which doesn't count, since the crystal absorbs at or near those wavelengths.", "Sunlight (AM1.5G) offers 22.5 mA/cm² above the band gap of 1.70 eV, of which a film 500 nm thick on a mirror, with no reflection at its front, absorbs 21.6. With only the radiative loss of a perfect absorber with that gap, a film's efficiency would be 27.8%.", "Spin–orbit coupling, which is left out, narrows the least direct gap by 0.11 eV, and may move the onsets by as much."]}, "run_times": {"this_property": ["HSE06 single point (6 atoms, 72 k-points): 9 s on 16 vCPUs (Intel Xeon).", "r²SCAN+rVV10 single point with independent-particle optics (6 atoms, 72 k-points, 66 bands, k·p interpolation between the k-points): 31 s on 4 vCPUs (Intel Xeon).", "r²SCAN+rVV10 single point with independent-particle optics (6 atoms, 72 k-points, 1 k-point for the optics, 11 empty bands): 14 s on 4 vCPUs (Intel Xeon).", "Together these used 5.4 vCPU-minutes."]}}